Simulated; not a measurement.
{"reaction": "[Ni(H₂O)₆]²⁺ + NH₂OH ⇌ [Ni(NH₂OH)(H₂O)₅]²⁺ + H₂O", "what": "Binding of NH₂OH, to give Ni(II) with 1 × hydroxylamine, at a net charge of +2", "ligand": {"name": "hydroxylamine", "as_a_neutral_molecule": "NH₂OH", "SMILES_without_its_movable_protons,_and_with_its_donors_numbered": "[NH2:1][O-:2]"}, "about": "An equilibrium in water at 25 °C and infinite dilution, of the sort that decides what wet etches, cleans and polishes dissolve and keep in solution. A complex here has one central atom, and is given in its lowest form found, with whatever number of bound waters that has. Ions and ligands are crossed to fill series, so many of these species would really precipitate, polymerise or react further, or form too slowly to be seen, and none of that is considered.", "series": ["Binding of NH₂OH, to give M(II) with 1 × hydroxylamine, at a net charge of +2", "Binding of L, with a charge of 0, to give Ni(II) with 1 × L, at a net charge of +2", "Binding of NH₂OH, to give Ni(II) with n × hydroxylamine, at a net charge of +2"], "method": {"solvent": "There are two models of the water, both inside a continuum. The fuller one gives each solute 12 explicit outer waters, beyond any that are bound to its centre. The other has no outer waters. The continuum has no hydrogen bonds, and hydrates small or highly charged ions too weakly, so without outer waters a reaction that neutralises charge is often too favourable by many powers of ten.", "structures": "The learned potential OrbMol-v2, with a cheap continuum and corrections from DFT, searched the number of bound waters, the donors, the protons' places, the shape and the conformation. The lowest forms were then relaxed in B3LYP-D4 by PySCF, in C-PCM water with SMD's radii, with def2-SVP on H to F, def2-TZVP on heavier atoms (less the main groups' f functions), and diffuse functions on N, chalcogens and halogens. They were ranked by their free energy in ωB97M-V, the main method, less 8 kJ/mol for each bound water, which is our estimate of its gain from outer waters. The lowest was given outer waters, as were any close second and any likely form with one or two more bound waters, which may last only among outer ones. The lowest of those was then taken, by that method and the potential's vibrations, or by DFT's own where those were in doubt. It's used in every method. The model with no outer waters uses the form from which that cluster was begun, which needn't be its own lowest. Except under its clusters, a species is described below as it is with no outer waters.", "outer_waters": "The learned potential searched about 250 arrangements of the outer waters on that form, and B3LYP-D4 relaxed the whole of the likeliest cluster in which the solute keeps its protons and ligands. Its vibrations are from one-sided differences of DFT's forces, less the potential's estimate of their anharmonic error. A solute X has the chemical potential of X(H₂O)₁₂, less that of (H₂O)₁₂ at a twelfth of the liquid's concentration. One minimum so stands for the liquid's many arrangements. Bound waters may come off as it relaxes, which leaves more than 12 outer ones, and those further ones are subtracted at water's own chemical potential. The solute's conformation isn't searched again among the waters, so it may keep an inner hydrogen bond that they would really open. A free ligand, or an ion with only water's ligands, usually has the mean of two or three independent searches. Any CCSD(T) value with outer waters is ωB97M-V's, plus what CCSD(T) changes in the reaction without them, in which each proton is for this counted as H₃O⁺ less H₂O. There is none if a species has another form among the waters.", "free_energies": "All methods share the terms for nuclear motion: a rigid rotor with B3LYP-D4's unscaled harmonic vibrations, from differences of its forces, with Grimme's free-rotor entropy for modes under about 100 cm⁻¹. Small imaginary wavenumbers, which waters' nearly free turns often give, count as real. The terms include the spin's multiplicity and the symmetry number, which for a complex and its clusters is that of its donors on the nearest ideal polyhedron, halved if it's chiral and its ligand isn't. A linear complex has the whole molecule's, if that is larger. Other forms, conformers and orbital degeneracy aren't counted. Solutes are at 1 mol/L, and water is the pure liquid.", "energies": "Final energies are single points by PySCF, in the def2-TZVPD basis with density fitting, in SMD's continuum of water at 25 °C, with SMD18's radii for Br and I and at least 2 Å for each metal. Elements past Kr have def2's scalar-relativistic core potentials, and there is no other relativity, no spin–orbit coupling and no counterpoise correction. The second continuum is C-PCM, with 1.2 times the van der Waals radii (1.32 Å for H, and at least 2.4 Å for metals) and no surface tensions. The values in a vacuum are on the same structures. There most ions with two or more negative charges don't bind their last electrons, which only the basis holds in. Open shells are unrestricted. Several fillings of the centre's open shell were tried where its levels lie close. ", "water": "With outer waters, a water molecule's chemical potential is the step from (H₂O)₁₂ to (H₂O)₁₃, by the means of about 16 searches of each. Without them, it's that of one molecule in the continuum, at 55.34 mol/L.", "properties": "Charges, spins and Wiberg's bond orders are of ωB97M-V's orbitals in SMD, in intrinsic atomic orbitals that are built on the free atoms' Hartree–Fock orbitals. The frontier levels are that calculation's too, where the lowest empty one is often a diffuse state, and the dipole is about the centre of mass.", "tests": "Of 464 species that were searched again with twice the starts, 13 came out over 14 kJ/mol lower with outer waters, which is 2.5 powers of ten in a constant, and 13 as much higher. The largest fall was 25 kJ/mol. Of 925 searches of outer waters on ions that had several, 1 ended over 25 kJ/mol above their middle one, or the lower of two. Such a stray is left out, but wouldn't be noticed in a complex with a ligand, which nearly always has only one. In 189 reactions with no outer waters, ωB97M-V/def2-QZVPPD was 2.9 kJ/mol from the main method on average (4.2% of their free energies' mean size). In 189 reactions with no outer waters, ωB97M-V by Psi4 was 0.9 kJ/mol from the main method on average (1.3% of their free energies' mean size).", "runs": "The runs below include those on rival forms, whose warnings needn't apply to the forms that are used."}, "results": [{"model": "with 12 outer waters", "equation": "[Ni(H₂O)₆]²⁺ + NH₂OH ⇌ [Ni(NH₂OH)(H₂O)₅]²⁺ + H₂O", "known_error": "Against 553 binding constants that were measured, or follow from measured constants, ωB97M-V's values with 12 outer waters were 2.5 powers of ten off on average (50% of their mean size), with a mean error of +1.8. The other methods' average misses were: PBE0-D3(BJ) 3.3, r²SCAN-D4 2.9, CCSD(T) 2.5 (on 131). Between like-charged cases that differ only in the ion or the ligand, the 2741 changes were off by 67% of their measured mean size, and 92% of the 1754 of a power of ten or more had the right sign. Within one oxidation state, the 2708 changes were off by 67% of their measured mean size, and 92% of the 1736 of a power of ten or more had the right sign. The check of ωB97M-V, whose marks were 2 powers of ten, 50% and 85%, was missed. For the 270 with a ligand that we class, like this one, as binding by one donor, the mean error was +0.3, with a standard deviation of 1.9. For the 78 with this case's charges, the mean error was +2.4, with a standard deviation of 1.8. For the 43 with this ion, the mean error was +3.4, with a standard deviation of 2.5. Too few have this ligand to give an error for those.", "scatter": "Independent searches of one solute's outer waters scatter by about 6 kJ/mol, which here is a standard deviation of about 1.3 in the value.", "log₁₀ K of binding": {"ωB97M-V": 3.4, "PBE0-D3(BJ)": 3.9, "r²SCAN-D4": 3.8}, "agreement": "The 3 methods agree in sign, and span 0.5, or 15% of ωB97M-V's value. They share the structures and the model of the water, whose errors aren't in that spread."}, {"model": "with no outer waters", "equation": "[Ni(H₂O)₆]²⁺ + NH₂OH ⇌ [Ni(NH₂OH)(H₂O)₅]²⁺ + H₂O", "known_error": "Against 553 binding constants that were measured, or follow from measured constants, ωB97M-V's values with no outer waters were 9.3 powers of ten off on average (185% of their mean size), with a mean error of +9.3. The other methods' average misses were: PBE0-D3(BJ) 10.0, r²SCAN-D4 10.1, LC-ωPBE-D3(BJ) 10.4, CCSD(T) 9.1 (on 188). Between like-charged cases that differ only in the ion or the ligand, the 2741 changes were off by 121% of their measured mean size, and 93% of the 1754 of a power of ten or more had the right sign. Within one oxidation state, the 2708 changes were off by 120% of their measured mean size, and 93% of the 1736 of a power of ten or more had the right sign. The check of ωB97M-V, whose marks were 2 powers of ten, 50% and 85%, was missed. For the 270 with a ligand that we class, like this one, as binding by one donor, the mean error was +6.9, with a standard deviation of 5.1. For the 78 with this case's charges, the mean error was +4.3, with a standard deviation of 3.5. For the 43 with this ion, the mean error was +9.3, with a standard deviation of 5.4. Too few have this ligand to give an error for those.", "log₁₀ K of binding": {"ωB97M-V": 3.2, "PBE0-D3(BJ)": 3.8, "r²SCAN-D4": 3.9, "LC-ωPBE-D3(BJ)": 4.1}, "agreement": "The 4 methods agree in sign, and span 0.9, or 28% of ωB97M-V's value. They share the structures and the model of the water, whose errors aren't in that spread.", "in_another_continuum": {"ωB97M-V in C-PCM": 3.5}}], "free_energy's_parts_kJ_per_mol": {"ωB97M-V energy in a vacuum": -56.8, "ωB97M-V SMD solvation": 22.4, "B3LYP-D4 nuclear motion, with spin and symmetry": 16.1, "total with no outer waters": -18.2, "ωB97M-V change to the model with outer waters": -1.1, "total with 12 outer waters": -19.3}, "species": [{"species": "[Ni(H₂O)₆]²⁺", "spin": "triplet", "spins_tried": ["triplet"], "ωB97M-V_⟨S²⟩": 2.003, "coordination_number": 6, "shape": "octahedral", "bonds_to_the_centre": [{"donor": "H₂O", "B3LYP-D4_lengths_Å": [2.083, 2.084, 2.085, 2.086, 2.086, 2.088], "ωB97M-V_bond_orders": [0.17, 0.17, 0.17, 0.17, 0.17, 0.16]}], "ωB97M-V_charges_e": {"Ni": 1.42, "H₂O, on average": 0.1}, "ωB97M-V_spin_on_the_centre": 1.78, "most_positive_proton": {"on": "O", "ωB97M-V_charge_e": 0.436, "B3LYP-D4_bond_length_Å": 0.972}, "ωB97M-V_levels_eV": {"highest filled": -11.33, "lowest empty": 0.349}, "ωB97M-V_dipole_D": 3.65, "ωB97M-V_SMD_solvation_energy_kJ_per_mol": -916.6, "B3LYP-D4_zero_point_energy_kJ_per_mol": 390.5, "B3LYP-D4_symmetric_stretch_of_the_bonds_to_the_centre_cm⁻¹": 361, "symmetry_number": 24, "searched": {"relaxations by the learned potential": 264, "constitutions ranked by DFT": 7, "forms that DFT began to relax": 5}, "its_clusters_with_outer_waters": [{"hydrogen_bonds_given_to_the_outer_waters": 12, "hydrogen_bonds_taken_from_them": 6, "ωB97M-V_charge_on_them_e": 0.51, "B3LYP-D4_bonds_to_the_centre_Å": {"H₂O": [2.1, 2.103, 2.104, 2.112, 2.113, 2.114]}, "ωB97M-V_chemical_potential_less_that_with_no_outer_waters_kJ_per_mol": -19.2}, {"hydrogen_bonds_given_to_the_outer_waters": 12, "hydrogen_bonds_taken_from_them": 5, "ωB97M-V_charge_on_them_e": 0.55, "B3LYP-D4_bonds_to_the_centre_Å": {"H₂O": [2.098, 2.099, 2.101, 2.102, 2.119, 2.124]}, "ωB97M-V_chemical_potential_less_that_with_no_outer_waters_kJ_per_mol": -19.9}, {"hydrogen_bonds_given_to_the_outer_waters": 12, "hydrogen_bonds_taken_from_them": 5, "ωB97M-V_charge_on_them_e": 0.56, "B3LYP-D4_bonds_to_the_centre_Å": {"H₂O": [2.079, 2.094, 2.108, 2.108, 2.121, 2.14]}, "ωB97M-V_chemical_potential_less_that_with_no_outer_waters_kJ_per_mol": -19.3}]}, {"species": "NH₂OH", "spin": "singlet", "the_ligands'_movable_protons_are_on": {"O on N": 1}, "most_positive_proton": {"on": "O", "ωB97M-V_charge_e": 0.421, "B3LYP-D4_bond_length_Å": 0.969}, "ωB97M-V_most_negative_donor's_charge_e": -0.55, "ωB97M-V_levels_eV": {"highest filled": -10.035, "lowest empty": 1.509}, "ωB97M-V_dipole_D": 0.78, "ωB97M-V_SMD_solvation_energy_kJ_per_mol": -21.9, "B3LYP-D4_zero_point_energy_kJ_per_mol": 104.1, "symmetry_number": 1, "searched": {"relaxations by the learned potential": 132, "constitutions ranked by DFT": 2, "forms that DFT began to relax": 3}, "its_clusters_with_outer_waters": [{"hydrogen_bonds_given_to_the_outer_waters": 2, "hydrogen_bonds_taken_from_them": 2, "ωB97M-V_charge_on_them_e": -0.06, "ωB97M-V_chemical_potential_less_that_with_no_outer_waters_kJ_per_mol": 6.5}, {"hydrogen_bonds_given_to_the_outer_waters": 2, "hydrogen_bonds_taken_from_them": 2, "ωB97M-V_charge_on_them_e": -0.05, "ωB97M-V_chemical_potential_less_that_with_no_outer_waters_kJ_per_mol": 9.8}, {"hydrogen_bonds_given_to_the_outer_waters": 1, "hydrogen_bonds_taken_from_them": 2, "ωB97M-V_charge_on_them_e": -0.06, "ωB97M-V_chemical_potential_less_that_with_no_outer_waters_kJ_per_mol": 15.2}]}, {"species": "[Ni(NH₂OH)(H₂O)₅]²⁺", "spin": "triplet", "spins_tried": ["triplet"], "ωB97M-V_⟨S²⟩": 2.003, "coordination_number": 6, "shape": "octahedral", "opposite_each_other": ["H₂O and H₂O", "H₂O and H₂O", "H₂O and amine N of NH₂OH"], "bonds_to_the_centre": [{"donor": "amine N of NH₂OH", "B3LYP-D4_lengths_Å": [2.086], "ωB97M-V_bond_orders": [0.23]}, {"donor": "H₂O", "B3LYP-D4_lengths_Å": [2.092, 2.094, 2.099, 2.099, 2.1], "ωB97M-V_bond_orders": [0.17, 0.16, 0.16, 0.16, 0.16]}], "ωB97M-V_charges_e": {"Ni": 1.39, "NH₂OH": 0.16, "H₂O, on average": 0.09}, "ωB97M-V_spin_on_the_centre": 1.76, "the_ligands'_movable_protons_are_on": {"O on N": 1}, "most_positive_proton": {"on": "O", "ωB97M-V_charge_e": 0.435, "B3LYP-D4_bond_length_Å": 0.972}, "ωB97M-V_levels_eV": {"highest filled": -10.611, "lowest empty": 0.433}, "ωB97M-V_dipole_D": 4.43, "ωB97M-V_SMD_solvation_energy_kJ_per_mol": -885.2, "B3LYP-D4_zero_point_energy_kJ_per_mol": 439.4, "symmetry_number": 4, "searched": {"relaxations by the learned potential": 528, "constitutions ranked by DFT": 43, "forms that DFT began to relax": 11}, "other_forms": [{"form": "[Ni(NH₂OH)(H₂O)₅]²⁺", "spin": "triplet", "shape": "octahedral", "donors": {"O on N of NH₂OH": 1, "H₂O": 5}, "the_ligands'_movable_protons_are_on": {"amine N": 1}, "free_energy_above_it_with_no_outer_waters_kJ_per_mol": {"ωB97M-V": 7.5, "PBE0-D3(BJ)": 7.0, "r²SCAN-D4": 4.5, "LC-ωPBE-D3(BJ)": 8.4}}], "B3LYP-D4_harmonic_wavenumbers_cm⁻¹": "48 68 94 109 114 118 130 131 143 149 153 158 163 174 232 245 272 287 296 342 349 352 396 441 450 469 476 534 582 592 604 620 625 675 1004 1216 1326 1394 1576 1577 1588 1589 1592 1607 3428 3510 3676 3712 3746 3748 3749 3750 3799 3819 3820 3824 3825", "B3LYP-D4_atoms_Å": "Ni 0.000 0.000 0.000; N -0.439 -0.850 -1.854; O -0.660 0.164 -2.819; H -1.283 -1.431 -1.796; H 0.326 -1.449 -2.189; O -1.038 1.724 -0.573; O 0.466 0.834 1.869; O 0.941 -1.768 0.612; O 1.802 0.820 -0.698; O -1.765 -0.714 0.883; H 1.335 -1.687 1.496; H -2.575 -0.340 0.499; H 1.764 1.162 -1.607; H 1.053 1.606 1.822; H -1.137 1.682 -1.543; H -1.877 -1.678 0.831; H 1.661 -2.079 0.039; H 2.548 0.198 -0.689; H -0.567 2.553 -0.391; H -0.306 1.127 2.380; H -0.960 -0.263 -3.642", "forms_compared_with_outer_waters": {"about": "Each is from its own search, and as DFT left it. Their free energies are by ωB97M-V and the learned potential's vibrations, and are unsure by about 10 kJ/mol. ", "forms": [{"form": "[Ni(NH₂OH)(H₂O)₅]²⁺", "spin": "triplet", "shape": "octahedral", "donors": {"amine N of NH₂OH": 1, "H₂O": 5}, "the_ligands'_movable_protons_are_on": {"O on N": 1}, "free_energy_kJ_per_mol": 0}, {"form": "[Ni(NH₂OH)(H₂O)₅]²⁺", "spin": "triplet", "shape": "octahedral", "donors": {"O on N of NH₂OH": 1, "H₂O": 5}, "the_ligands'_movable_protons_are_on": {"amine N": 1}, "free_energy_kJ_per_mol": 11}]}, "its_clusters_with_outer_waters": [{"hydrogen_bonds_given_to_the_outer_waters": 11, "hydrogen_bonds_taken_from_them": 6, "ωB97M-V_charge_on_them_e": 0.43, "B3LYP-D4_bonds_to_the_centre_Å": {"amine N of NH₂OH": [2.088], "H₂O": [2.101, 2.113, 2.12, 2.13, 2.133]}, "ωB97M-V_chemical_potential_less_that_with_no_outer_waters_kJ_per_mol": -19.0}], "the_first_cluster's_B3LYP-D4_atoms_Å": "Ni 0.000 0.000 0.000; N -0.568 -1.071 -1.700; O -0.829 -0.214 -2.806; H -1.435 -1.589 -1.505; H 0.139 -1.753 -2.000; O -1.021 1.673 -0.841; O 0.568 1.167 1.689; O 0.908 -1.729 0.774; O 1.791 0.733 -0.847; O -1.781 -0.542 1.015; H 1.473 -1.483 1.544; H -2.574 -0.227 0.521; H 1.860 0.636 -1.828; H 0.754 2.081 1.390; H -0.997 1.482 -1.798; H -1.845 -1.529 1.077; H 1.532 -2.158 0.127; H 2.609 0.303 -0.474; H -0.470 2.475 -0.698; H -0.158 1.221 2.363; H -1.388 -0.736 -3.450; O -0.237 -3.601 -4.298; H -1.041 -3.036 -4.261; H -0.450 -4.378 -3.760; O 2.542 -0.507 2.600; H 1.926 0.251 2.473; H 2.662 -0.612 3.555; O -1.382 -3.213 1.213; H -1.607 -3.723 0.421; H -0.464 -2.892 1.062; O 2.695 -2.788 -0.919; H 2.964 -3.709 -0.786; H 2.482 -2.694 -1.891; O 3.951 -0.543 0.169; H 3.674 -1.409 -0.203; H 3.645 -0.570 1.100; O -1.517 0.859 3.363; H -2.166 1.576 3.432; H -1.827 0.297 2.616; O 1.076 3.285 -0.078; H 1.534 4.120 -0.254; H 1.622 2.569 -0.472; O -3.645 0.636 -0.590; H -4.411 1.127 -0.256; H -2.940 1.296 -0.746; O 2.149 -2.433 -3.511; H 2.058 -1.463 -3.630; H 1.283 -2.817 -3.788; O 1.730 0.335 -3.546; H 1.940 1.007 -4.212; H 0.748 0.270 -3.509; O -2.405 -1.865 -4.167; H -3.016 -1.945 -3.391; H -2.943 -1.590 -4.926; O -3.573 -1.901 -1.751; H -4.310 -2.443 -1.433; H -3.719 -1.003 -1.380"}], "run_times": ["a search by a learned potential (OrbMol-v2, with a cheap continuum), with single points by B3LYP-D4 in C-PCM water in PySCF, 4 runs (3 to 21 atoms): 18 to 359 s each on 8 vCPUs (AMD EPYC, Intel Xeon).", "relaxation of the likeliest forms by B3LYP-D4 in C-PCM water, in PySCF, 4 runs (19 to 21 atoms): 154 to 871 s each on 8 vCPUs (AMD EPYC).", "a search by a learned potential (OrbMol-v2, with a cheap continuum), with single points and forces by B3LYP-D4 in C-PCM water in PySCF, 3 runs (19 to 21 atoms): 189 to 354 s each on 8 vCPUs (AMD EPYC).", "relaxation of the likeliest forms by B3LYP-D4 in C-PCM water, in PySCF, 2 runs (3 to 5 atoms): 17 to 33 s each on 4 vCPUs (AMD EPYC).", "vibrations by B3LYP-D4 in C-PCM water, in PySCF, 2 runs (3 to 5 atoms): 5 to 11 s each on 4 vCPUs (AMD EPYC).", "def2-TZVPD single points in PySCF, in four functionals in SMD water, and in ωB97M-V also in C-PCM and a vacuum, 12 runs (3 to 21 atoms): 11 to 711 s each on 4 vCPUs (AMD EPYC).", "vibrations by B3LYP-D4 in C-PCM water, in PySCF, 3 runs (19 to 21 atoms): 258 to 570 s each on 16 vCPUs (AMD EPYC, Intel Xeon).", "a search of outer waters by a learned potential (OrbMol-v2, with a cheap continuum), 8 runs (41 to 57 atoms): 557 to 1,250 s each on 32 vCPUs (AMD EPYC, Intel Xeon).", "relaxation with outer waters by B3LYP-D4 in C-PCM water, in PySCF, 8 runs (41 to 57 atoms): 406 to 1,386 s each on 16 vCPUs (AMD EPYC, Intel Xeon).", "vibrations with outer waters by B3LYP-D4 in C-PCM water, in PySCF, 16 runs (41 to 57 atoms): 809 to 2,148 s each on 32 vCPUs (AMD EPYC, Intel Xeon).", "def2-TZVPD single points in PySCF, in three functionals in SMD water, 3 runs (55 atoms): 1,381 to 1,486 s each on 16 vCPUs (AMD EPYC, Intel Xeon).", "def2-TZVPD single points in PySCF, in three functionals in SMD water, 3 runs (41 atoms): 702 to 901 s each on 8 vCPUs (AMD EPYC, Intel Xeon).", "def2-TZVPD single points in PySCF, in three functionals in SMD water, 2 runs (57 atoms): 967 to 1,107 s each on 32 vCPUs (AMD EPYC)."]}